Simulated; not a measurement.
{"formula": "Sr4MgIn", "space_group": "P4/mmm", "property": "optical response and colour of a metal", "method": {"name": "r²SCAN", "program": "dft", "known_error": "In our tests on 21 metals, its reflectance near 633 nm missed the measured one by 4 percentage points in the median, but by 19 to 28 in copper, TiN and AuAl₂, and in an earlier test by 38 in VN."}, "notes": ["The spectrum is that of independent particles, without local fields or spin–orbit coupling. The free electrons' damping isn't calculated, but taken as 0.1 eV. The transitions between bands are smeared by 0.1 eV, and their lifetimes, which would smooth peaks and dips, are left out.", "A reflectance is a flat surface's at normal incidence, and the colour is that of its mirror reflection in daylight. They and ε are means over polarisations. The film is free-standing and has that mean ε, and the sunlight is AM1.5G. The sphere is far smaller than the wavelength, and a value for a range is a mean over photon energy. The dip is the lowest clear local minimum from 390 to 750 nm, and its place is only rough.", "These are the figures of the magnetic order that is given, and can change much with that order. The plasma energy and colour can be far off if the moments are false.", "The lowest plasmon is taken as the first energy at which ε₁ rises through zero with an ε₂ under 2, or under 5 if that zero is sharp. The strongest peak of energy loss can lie far higher. Over 8 eV ε₁ often grazes zero, so the plasmon can be many eV wide, and another zero could have counted. Its energy hasn't been tested against measurement."], "caution": "The crystal's structure or ground state is in some doubt; see the notes after the results.", "structure": {"cell": {"a": 4.12, "c": 14.889}, "sites": [["Sr", "2g", 0, 0, 0.3683], ["Sr", "2h", 0.5, 0.5, 0.1431], ["Mg", "1a", 0, 0, 0], ["In", "1d", 0.5, 0.5, 0.5]], "relaxed_in": "r²SCAN", "starting_structure": "a calculated one from the Alexandria database"}, "values": {"unscreened_plasma_energy_of_free_electrons_eV": 3.02, "least_unscreened_plasma_energy_over_polarisations_eV": 1.95, "polarisation_of_plasmon_and_onset": "across c", "lowest_plasmon_eV": 8.92, "interband_onset_eV": null, "reflectance_percent": {"450 nm": 41, "550 nm": 57, "633 nm": 66, "650 nm": 68}, "permittivity_at_633_nm": {"ε1": -7.0, "ε2": 5.8}, "dip_in_reflectance": {"wavelength_nm": 430, "reflectance_percent": 38}, "interband_ε2": {"0.5 eV": 76, "0.75 eV": 39, "1 eV": 29, "1.25 eV": 18, "1.5 eV": 12, "2 eV": 5.5, "3 eV": 5.2, "5 eV": 2.1}, "plasmonic_quality_−ε1/ε2_at_633_nm": 1.2, "colour_CIELAB": {"L*": 80, "a*": 3, "b*": 16, "C*": 16}, "sunlight_absorbed_by_an_opaque_piece_percent": 36, "daylight_through_a_10_nm_film_percent": 58, "width_of_hyperbolic_range_eV": 0.0, "absorption_of_a_small_sphere_in_water_um2_per_um3": {"400 to 700 nm": 46, "700 to 1350 nm": 6.6}, "mean_interband_ε2_from_800_to_2500_nm": 31}, "ground_state": {"method": "r²SCAN", "program": "dft", "energy_above_hull_meV_per_atom": 49, "magnetic_order": "ferromagnetic", "kind_of_order_is_decided_in_this_method": false}, "notes_on_the_results": {"notes": ["The free electrons' plasma energy is 3.02 eV (3.4 across c and 1.9 along c). The plasmon is given for light polarised across c, where the crystal conducts best. With the transitions between bands, the lowest plasmon lies at 8.92 eV, where that polarisation's ε₁ rises through zero and ε₂, with the free electrons' part, is 0.28.", "For light polarised across c, the ε₂ of the transitions between bands is already over 1 at 0.3 eV, the lowest energy that is looked at, so no onset is given. A clear window, in which it stays under 1 just above the plasmon, is looked for only where the plasmon lies under 5 eV.", "At 633 nm, depending on the polarisation, it reflects 67% across c and 64% along c, a contrast of 3 points.", "Between 0.5 and 5 eV, a small sphere of it in water absorbs with its most prominent peak at 4.12 eV, where its cross-section for each volume is 116 μm² per μm³ and ε is −1.9 + 2.4i. The sphere's plasmon needs ε₁ near −3.5 and a small ε₂.", "From 0.3 eV, the lowest energy that is looked at, to 0.50 eV, ε₁ is negative for one polarisation and positive for another. But to count as hyperbolic it has to be larger in size than ε₂ in both, and no such range is 0.05 eV wide. Within that stretch it comes nearest at 0.30 eV, where ε is −74 + 127i across c and 23 + 101i along c.", "The remaining notes are on the crystal's structure and ground state.", "The magnetic order is undecided, since no order with opposed spins was tried. DFT often gives a metal weak moments that the real one lacks, so this one's may not be real."]}, "run_times": {"this_property": ["r²SCAN single point with independent-particle optics (6 atoms, 392 k-points, 119 bands, k·p interpolation between the k-points, spin-polarised): 2.6 min on 4 vCPUs (AMD EPYC)."]}}